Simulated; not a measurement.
{"step": "ZrF4* + SiI3* → ZrF3* + SiFI3*", "face": "ZrSi₂(021)", "about": "Part of a network of reactions for the thermal atomic layer deposition of ZrSi2 on itself. The slab was cut from the crystal at rev-vdW-DF2's lattice (a = 3.698, b = 14.789, c = 3.674 Å), and is 8.9 Å thick, with its lowest 56% of atoms held and Si outermost. In rev-vdW-DF2 it had the lowest surface energy, by only 2.8%, of 36 endings of 9 low-index faces that aren't polar, each in its smallest cell, at chemical potentials midway between those of the film's equilibria with its two neighbouring solids. In rev-vdW-DF2's tests of this slab with Cl, CO and an adatom, a finer k-mesh than the energies' moved an energy of adsorption by up to 0.02 eV (1.3%), a wider cell (where the site was the same) by 0.03 eV (2.3%), and more held layers by 0.10 eV (7.1%), where the percentages are of those energies' mean size. By rev-vdW-DF2's static energies this ending would take up more Si even at the film's Si-poor limit, so a lone fragment here binds to a face that would probably be partly covered.", "method": "Plane-wave PAW DFT in our DFT code. rev-vdW-DF2 made the structures and vibrations, from starts that learned potentials proposed, and r²SCAN+rVV10, optB88-vdW and RPBE are single points on those structures. optB88-vdW is close kin to rev-vdW-DF2, so their agreement shows little, and RPBE has no dispersion, so it binds large fragments too weakly. A star marks what is adsorbed. Each fragment is alone in its cell on a clean face, where a film that grows is crowded and rough. Energies are electronic, with no zero-point energy unless they say so. The slab is Zr30Si60, with its lowest 50 atoms held, in a cell of 1.53 nm² by 27.5 Å, with a dipole correction. Its k-mesh is 2×2 shifted for structures and 2×2 shifted for energies, which are extrapolated from a Gaussian smearing of 0.2 eV. Each energy had a search for lower electronic states. rev-vdW-DF2's also tested for a magnet, and the other methods have spin only where it found one. Wavenumbers are with the slab held still, so by the reduced mass the stretch of a bond to one of its atoms is too low, by up to about half where that atom is much the lighter. Reactants and products are each at their lowest found, and apart, from runs that aren't among those timed here. For a metal complex that any cycle doses, a whole silane, H2, O2, O3 and N2O, that is only among the forms in which it lands from the gas. Atoms count as bonded within 1.22 times the sum of their covalent radii plus 0.1 Å, and hollows of different stacking aren't told apart.", "search": "The learned potential PET-MAD began 18 scans and 40 guesses with the bonds half made, and refined the lowest, which it also tried at 24 other places. Another learned potential climbed from 32 copies of the lowest tops. DFT tried 2 of the lowest paths, and a lower one may exist. Moves between sites and conformers are taken to be faster than the step. One calculator jumped between all these structures, which is the likely cause of any warning on its trajectory's energy.", "known_errors": ["Against 15 barriers of small molecules on Ru, Rh, Ir and NiAl, derived from measurements (three are those of functionals that match molecular beams, one of them RPBE), the mean absolute error was 0.41 eV (46% of the mean size) in rev-vdW-DF2, 0.50 (55%) in r²SCAN+rVV10, 0.35 (39%) in optB88-vdW and 0.16 (18%) in RPBE. On average rev-vdW-DF2 put the 7 from the gas 0.56 eV (77%) too low, the 5 splittings on the surface 0.29 eV (31%) too low and the 3 recombinations 0.28 eV (22%) too high. In rev-vdW-DF2, 29 differences between them of over 0.2 eV (0.87 on average) were 58% off, and 86% had the right sign. So rev-vdW-DF2 missed our pass mark (0.2 eV and 25%, with differences under 50% off and 85% right in sign). RPBE met it. Trends between faces are barely tested. No measured case had a halogen, a precursor or a large ligand, or was on Mo or a silicide.", "In all 26 whole reactions that were checked against tabulated enthalpies (of metal halides, carbonyls and RuO₄), all four methods put the way from the gaseous precursor to the film too far uphill, by a mean 1.6 to 1.9 eV a molecule (47% to 57% of the mean size). Their spread doesn't show this error, and how it's shared among the steps is unknown.", "A random 162 steps were searched again on PET-MAD alone, about three times as hard and from another seed. In rev-vdW-DF2 its top was over 0.1 eV lower (about 14% of a typical barrier) in 24, and that much higher in 11. Only 10 of the lower ones were converged saddles that lead to the products, and those were at most 0.5 eV lower.", "As a test of the program alone, VASP made r²SCAN+rVV10 single points on the same structures for 1099 steps of smaller fragments without spin. Its barriers differed from our DFT code's by a mean 0.004 eV (0.6% of their mean size), and by at most 0.03."], "outcome": "The top is a saddle that was converged on DFT's forces, with a negative curvature along its mode. DFT relaxations from its two sides gave the structures before and after it. Those could stop at 0.05 eV/Å, so either may be a shelf and no true minimum.", "top_above_the_reactants_eV": {"rev-vdW-DF2": 0.86, "r²SCAN+rVV10": 1.01, "optB88-vdW": 0.9, "RPBE": 0.85, "range": "0.16 eV, 18% of their mean size (0.15 eV without RPBE)"}, "reaction_energy_eV": {"rev-vdW-DF2": 0.88, "r²SCAN+rVV10": 1.0, "optB88-vdW": 0.85, "RPBE": 0.26, "range": "0.74 eV, 99% of their mean size (0.15 eV without RPBE)", "signs": "agree"}, "rates": {"about": "By transition-state theory, at kT/h over the highest in free energy of the top and the two sides, with no tunnelling, diffusion or count of equivalent paths. Where two fragments meet, a constant is per site, and is to be multiplied by both coverages. The adsorbate's atoms vibrate harmonically on a rigid slab, with imaginary modes and those under 50 cm⁻¹ raised to that, which understates the entropy of what is loosely bound.", "°C": [200, 300, 400], "forward": {"rev-vdW-DF2_zero_point_change_to_the_top_eV": -0.03, "rev-vdW-DF2_prefactor_over_the_top_at_300_°C_per_s": "1.3e+13", "log10_rate_constant_per_s": {"rev-vdW-DF2": [4.1, 5.8, 6.9], "r²SCAN+rVV10": [2.7, 4.5, 5.9], "optB88-vdW": [3.9, 5.5, 6.7], "RPBE": [4.4, 5.9, 7.0], "range": [1.7, 1.4, 1.1], "range_without_RPBE": [1.4, 1.3, 1.0]}}, "backward": {"rev-vdW-DF2_zero_point_change_to_the_top_eV": -0.04, "rev-vdW-DF2_prefactor_over_the_top_at_300_°C_per_s": "3.5e+12", "log10_rate_constant_per_s": {"rev-vdW-DF2": [13.0, 13.1, 13.0], "r²SCAN+rVV10": [12.8, 12.8, 12.8], "optB88-vdW": [12.5, 12.5, 12.6], "RPBE": [6.6, 7.7, 8.5], "range": [6.4, 5.4, 4.5], "range_without_RPBE": [0.5, 0.6, 0.4]}}}, "in_rev-vdW-DF2": {"apart": {"ZrF4*": "Zr to 3 Si and 3 Zr; F to 1 Zr (×3)", "SiI3*": "Si to 1 Si; I to 1 Zr (×2)", "ZrF3*": "Zr to 3 Si and 3 Zr; F to 1 Zr (×2)", "SiFI3*": "I to 1 Si and 1 Zr"}, "along_the_path": {"before": {"eV_against_the_top_on_the_structures_mesh": -0.51, "parting_Zr1–F2_Å": 2.23, "forming_F2–Si7_Å": 3.7, "bonded": "Zr to 3 Si and 2 Zr; F to 1 Si; F to 1 Zr (×2); Si to 1 Si; I to 1 Zr (×2)"}, "top": {"eV_against_the_top_on_the_structures_mesh": 0.0, "parting_Zr1–F2_Å": 3.0, "forming_F2–Si7_Å": 2.13, "bonded": "Zr to 3 Si and 3 Zr; F to 1 Si; F to 1 Zr (×2); Si to 1 Si; I to 1 Zr; I to 1 Si and 1 Zr"}, "after": {"eV_against_the_top_on_the_structures_mesh": -1.62, "parting_Zr1–F2_Å": 3.94, "forming_F2–Si7_Å": 1.62, "bonded": "Zr to 3 Si and 2 Zr; F to 1 Zr (×2); Si to 1 Si; I to 1 Zr; I to 1 Si and 1 Zr"}}, "at_the_top": {"bonds_to_the_slab_Å": {"Zr1–Si(s)": [2.71, 2.78, 3.17], "Zr1–Zr(s)": [3.35, 3.41, 3.84], "F2–Si(s)": [1.85], "F4–Zr(s)": [2.31], "F5–Zr(s)": [2.3], "Si7–Si(s)": [2.35], "I8–Zr(s)": [3.27], "I9–Si(s)": [3.09], "I9–Zr(s)": [3.14]}, "own_bonds_Å": {"Zr1–F3": 1.91, "Zr1–F4": 2.05, "Zr1–F5": 2.04, "F2–Si7": 2.13, "I6–Si7": 2.49, "Si7–I8": 2.55, "Si7–I9": 2.79}, "bader_charge_e": -1.06, "bader_charges_e": {"Zr1": 2.19, "F2": -0.89, "F3": -0.67, "F4": -0.75, "F5": -0.76, "I6": -0.34, "Si7": 0.92, "I8": -0.4, "I9": -0.37}, "work_function_eV": {"clean": 4.93, "with_it": 4.84}, "d_band_centre_of_the_bonded_atoms_when_clean_eV": 1.3, "largest_move_of_a_slab_atom_Å": 0.32, "wavenumbers_cm-1": "209i 22 31 39 47 57 66 75 79 81 84 97 108 123 132 138 165 171 192 234 260 303 316 395 435 450 629", "structure_Å": "Zr1 0.00 0.00 1.22; F2 1.54 -2.58 1.15; F3 -0.76 -0.80 2.77; F4 2.05 0.12 1.27; F5 -0.03 2.04 1.31; I6 1.43 -4.65 3.50; Si7 2.94 -4.12 1.59; I8 4.82 -2.53 2.25; I9 4.29 -6.56 1.75; Si(s) -0.08 -0.04 -1.95; Zr(s) -1.90 -2.21 -1.28; Zr(s) -0.12 2.58 -0.93; Zr(s) 2.61 0.13 -0.97; Si(s) -2.06 0.47 -0.47; Si(s) 0.77 -2.07 -0.46; Si(s) 3.45 -4.41 -0.69; Zr(s) 5.38 -2.36 -0.96; Zr(s) 3.61 -7.13 -1.27; Si(s) 6.48 -6.90 -0.40"}}, "notes": ["SiFI3* is taken as it lands from the gas, with no full bond from its Si to the slab. A form with one may be much lower, and may be the one in which it lands on another face.", "Whatever has over nine atoms other than H, or touched its own image, is in a wider cell than the rest. Each energy is taken against its own cell's clean slab.", "Past the top further bonds part, to give ZrF3* + SiFI2* + I*, so the path doesn't end at the equation's products, and any backward rate follows only from detailed balance."], "run_times": ["a search for a fragment's poses with the learned potential PET-MAD (95 atoms): 686 s on 16 vCPUs (Intel Xeon).", "a search for a step's saddles with the learned potential PET-MAD (99 atoms): 2,702 s on 16 vCPUs (Intel Xeon).", "rev-vdW-DF2 search for a saddle and its ends in our DFT code, with the learned potential PET-MAD choosing the steps (99 atoms): 1,881 s on 16 vCPUs (AMD EPYC).", "rev-vdW-DF2 relaxation of a slab in our DFT code (90 atoms): 52 s on 16 vCPUs (AMD EPYC).", "rev-vdW-DF2 single point on a slab in our DFT code, with a search for lower electronic states, 3 runs (90 to 99 atoms): 38 to 466 s each on 16 vCPUs (AMD EPYC, Intel Xeon).", "r²SCAN+rVV10 single point on a slab in our DFT code, with a search for lower electronic states, 2 runs (90 to 99 atoms): 129 to 180 s each on 16 vCPUs (AMD EPYC, Intel Xeon).", "optB88-vdW single point on a slab in our DFT code, with a search for lower electronic states, 2 runs (90 to 99 atoms): 39 to 42 s each on 16 vCPUs (AMD EPYC, Intel Xeon).", "RPBE single point on a slab in our DFT code, with a search for lower electronic states, 2 runs (90 to 99 atoms): 28 to 39 s each on 16 vCPUs (AMD EPYC).", "searches for saddles and their ends with a learned potential, and not DFT (99 atoms): 29 s on one shared H100.", "rev-vdW-DF2 force constants of an adsorbate by finite differences in our DFT code, 2 runs (99 atoms): 507 to 1,689 s each on 16 vCPUs (AMD EPYC, Intel Xeon)."]}